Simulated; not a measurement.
{"formula": "Sr3PaO6", "space_group": "R-3", "property": "Bader charges", "method": {"name": "r²SCAN, with Bader's analysis of the density", "program": "our DFT code", "known_error": "In our tests on over 100 crystals, our DFT code's and VASP's mean charges of an element differed by 0.01 e in the median, and by about 0.3 e at most, in perchlorates, where our DFT code's match a calculation with all the electrons."}, "notes": ["A Bader charge is not an oxidation state: in a salt it's usually smaller, and in an alloy it also counts how the atoms share the space.", "Our own script averages the atoms' charges, and gives any maximum of the density on a bond between two like atoms of a non-metal or metalloid to those atoms.", "Electrons between the atoms, as in an electride, count as an atom's unless the density has a maximum there.", "The values leave out spin–orbit coupling.", "The remaining notes are on the crystal's structure and ground state.", "Few compounds of Pa have been made, so a missing competing phase is likelier than usual.", "The ground state's two gaps alone don't show whether spin–orbit coupling has inverted the bands.", "Without a U, r²SCAN can turn an insulating oxide or halide with moments into a metal.", "r²SCAN can give a metal moments that are too large, or that the real one lacks, and can choose the wrong order."], "structure": {"cell": {"a": 10.138, "c": 12.085}, "sites": [["Sr", "18f", 0.036, 0.2669, 0.2131], ["Pa", "3a", 0, 0, 0], ["Pa", "3b", 0, 0, 0.5], ["O", "18f", 0.025, 0.1739, 0.8867], ["O", "18f", 0.0284, 0.1963, 0.4097]], "relaxed_in": "r²SCAN", "starting_structure": "a calculated one from the Alexandria database"}, "values": {"mean_charges_e": {"Sr": 1.61, "Pa": 2.9, "O": -1.29}, "mean_basin_volumes_Å3": {"Sr": 18.0, "Pa": 15.8, "O": 18.2}}, "ground_state": {"method": "r²SCAN", "program": "our DFT code", "energy_above_hull_meV_per_atom": 59, "magnetic_order": "ferromagnetic", "kind_of_order_is_decided_in_this_method": false}, "run_times": {"this_property": ["Our DFT code, r²SCAN single point with Bader charges (20 atoms, 250 k-points, spin-polarised): 32 s on 16 vCPUs (AMD EPYC)."]}}